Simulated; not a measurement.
{"material": "amorphous SiO₂/largely crystalline HfO₂ with an oxide layer of 50% Sc and 50% Te", "family": "dipole layers between amorphous silica and largely crystalline hafnia", "design": {"dopant": "Sc", "codopant": "Te", "share": 50}, "added_cations_1e14_per_cm2": {"Sc": 3.63, "Te": 3.63}, "method": "Learned potentials made this structure. NEP89 quenched the two films, and PET-MAD relaxed them, and then, with every mass set to 25 u, melted the middle of the stack at 5000 K, held it at 3200 K for 4.5 ps, cooled it to 1400 K in 9 ps and then to 100 K, and relaxed it. r²SCAN at 500 eV (PAW, Γ point, dipole correction) then relaxed it for up to 12 steps, towards 0.12 eV/Å. Atoms tagged 0 stayed where the potentials put them, and those tagged 2 moved as one body. The undoped stacks' and crystalline oxides' values were calculated beforehand in the DFT code, with the same PAW files. A threshold shift is the vacuum step of a blank, which is the same stack with a layer of HfO₂, less this stack's.", "check_against_measurements": "This method missed its check: for six elements, differences between mean shifts were 0.32 V off, where 0.25 was allowed and predicting no change gives 0.44. That supports a large change's direction, and not its size. The other quantities are unchecked. Measured with Sc alone, in other stacks: −0.05 V for a whole film of its oxide, with fixed charge taken out (Adachi et al., ECS Transactions 11(4), 157, 2007). No measured shift was compared for Te.", "limits": "There is no silicon channel, gate metal or fixed charge, and the layer was put at the interface by hand. The potentials have no explicit long-range electrostatics. PET-MAD's energies favour large dipoles more than r²SCAN's do, so it probably exaggerates differences between layers. The slab's free faces can set its gap. The melt's height is fixed by an assumed volume for each oxide, which the added thickness mostly repeats.", "note": "This is one small glass. Its step scatters from glass to glass by 0.6 to 1.2 V, depending on the layer, so only the mean of many is a prediction. A state's shares are as the DFT code divides it among the atoms, and another division would give other shares.", "zero_of_the_shifts": "The blank only adds HfO₂ to HfO₂, which should shift nothing, yet its vacuum step lies 0.26 ± 0.05 V from that of the stack with no layer, for an unknown cause. So the zero of these shifts is unsure by about that much, and those from the blank were mostly more negative than the measured ones.", "threshold_shift_of_all_cells_V": {"mean": -0.511, "standard_error": 0.065, "cells": 126, "mean_from_the_stack_with_no_layer": -0.248}, "r2SCAN": {"vacuum_step_hafnia_less_silica_eV": -1.422, "slab_gap_eV": 3.512, "highest_filled_state_shares": {"O": 0.95, "Si": 0.0, "Hf": 0.05, "Te": 0.0, "Sc": 0.0}, "lowest_empty_state_shares": {"O": 0.43, "Si": 0.0, "Hf": 0.05, "Te": 0.5, "Sc": 0.02}, "threshold_shift_V": -0.501, "largest_force_left_eV_per_angstrom": 0.112, "dopants": {"Sc": {"effective_coordination_number": 4.59, "oxygen_bond_angstrom": 2.048, "share_of_its_oxygens_on_Si": 0.39, "share_of_its_oxygens_on_Hf": 0.44}, "Te": {"effective_coordination_number": 3.23, "oxygen_bond_angstrom": 1.92, "share_of_its_oxygens_on_Si": 0.15, "share_of_its_oxygens_on_Hf": 0.62}}, "Si_O_Si_bridges": 44, "oxygens_on_one_Si": 8, "O_O_bonds": 0}, "structure_from_the_learned_potentials": {"cell_angstrom": [10.5, 10.5, 29.0], "elements": "O O O O O Si O Si O O O O Si O Si O Si O Si O O O O Si O Si Si Si O Si O O O Si O Si Si O Si Si O O Si O O Si O Si O O O O O O O Si Si O O O O Si O O O O O O Si O O Si O O O O Hf O Hf Hf Hf Hf O O O O O O O Hf O O O O O O Hf O Hf Hf O O O O O O Hf O O O O Hf O Hf O O O Hf O Hf O O O O Hf O O O O O Hf Hf Hf O O Hf Hf O O Hf O Hf Hf Hf Te O O O O O Te Te O Te O Sc O Sc Sc Sc O O O O O O", "tags": "1110100010101001100111111110100100011111110100100011001110100000010000101121112222212122212111212212111121221121212122222211221222121111121121121111111111111111111111", "positions_angstrom": [[8.905, 1.999, 13.818], [2.306, 7.804, 9.818], [5.244, 5.491, 11.936], [7.817, 4.798, 7.855], [0.223, 4.319, 12.061], [1.522, 1.25, 6.104], [5.402, 3.393, 7.598], [4.64, 0.647, 6.235], [3.218, 0.804, 12.691], [2.52, 8.545, 5.284], [4.149, 4.622, 9.648], [1.077, 5.396, 6.585], [4.777, 10.456, 9.241], [9.558, 6.74, 7.816], [8.636, 4.002, 6.698], [9.562, 0.812, 9.1], [5.668, 6.918, 12.635], [3.071, 0.876, 5.99], [10.462, 2.067, 8.457], [6.236, 7.895, 11.492], [1.847, 9.183, 12.124], [7.506, 6.928, 9.38], [5.061, 9.826, 15.705], [1.224, 5.536, 12.399], [8.381, 3.282, 11.355], [1.226, 8.234, 10.963], [2.086, 10.275, 13.264], [1.106, 8.886, 6.001], [4.534, 7.524, 13.598], [4.436, 5.568, 5.603], [0.708, 10.421, 5.541], [0.235, 2.927, 9.822], [4.964, 9.688, 5.601], [10.241, 6.297, 6.396], [1.336, 2.779, 5.498], [4.52, 1.554, 11.969], [4.04, 4.624, 11.265], [8.045, 9.407, 10.2], [9.478, 0.556, 13.422], [9.422, 10.221, 10.309], [8.673, 9.948, 14.292], [9.488, 5.195, 9.949], [2.011, 4.146, 6.131], [0.098, 9.103, 10.218], [1.316, 8.785, 7.628], [4.153, 4.334, 8.082], [0.624, 2.62, 18.097], [5.995, 3.208, 6.074], [0.04, 7.7, 5.618], [4.352, 5.691, 7.224], [1.323, 5.68, 14.025], [9.478, 0.361, 11.804], [7.597, 3.036, 5.968], [9.241, 5.176, 5.729], [3.176, 10.126, 9.24], [9.78, 3.844, 10.815], [6.898, 8.285, 10.061], [9.753, 3.099, 7.44], [5.705, 9.121, 9.314], [5.626, 4.54, 5.209], [3.855, 8.33, 7.523], [4.02, 8.399, 5.893], [4.667, 7.1, 5.157], [5.421, 1.825, 5.469], [1.115, 1.322, 7.649], [4.942, 0.906, 10.538], [2.792, 3.655, 7.484], [5.012, 0.698, 7.819], [2.661, 8.774, 8.545], [3.067, 4.83, 5.089], [0.648, 0.463, 13.816], [8.626, 5.834, 8.784], [4.144, 8.046, 17.934], [2.636, 1.237, 16.455], [2.323, 2.025, 23.91], [9.995, 4.819, 18.122], [4.159, 9.387, 19.765], [10.155, 6.16, 16.083], [7.573, 8.422, 23.483], [2.321, 5.836, 22.388], [0.572, 8.423, 23.486], [0.573, 3.172, 23.485], [7.573, 6.949, 22.095], [9.359, 0.296, 20.117], [0.572, 9.674, 21.901], [2.353, 0.254, 20.284], [0.573, 1.701, 22.095], [5.824, 7.277, 23.909], [0.573, 4.424, 21.902], [5.835, 6.78, 18.435], [9.32, 9.716, 23.856], [7.025, 6.681, 13.591], [2.227, 5.547, 20.102], [0.609, 7.494, 18.473], [9.322, 2.025, 23.909], [1.98, 4.92, 17.33], [4.073, 8.422, 23.486], [7.572, 1.7, 22.095], [5.825, 1.645, 18.574], [5.822, 5.836, 22.387], [7.745, 8.122, 17.877], [5.723, 1.798, 16.502], [5.86, 5.608, 20.244], [9.373, 3.006, 20.091], [2.322, 7.276, 23.911], [9.281, 8.283, 19.979], [5.821, 0.587, 22.385], [9.322, 7.275, 23.91], [5.909, 8.267, 19.841], [10.285, 8.82, 16.192], [4.07, 4.422, 21.904], [0.689, 9.21, 19.799], [7.572, 9.673, 21.899], [2.534, 6.787, 18.331], [4.07, 9.672, 21.902], [5.857, 3.088, 20.048], [2.32, 9.717, 23.859], [2.322, 0.587, 22.386], [0.573, 6.95, 22.096], [9.322, 0.587, 22.384], [5.822, 2.026, 23.91], [5.822, 4.468, 23.861], [7.573, 0.21, 18.129], [9.291, 5.623, 20.261], [7.572, 3.172, 23.486], [4.072, 1.7, 22.096], [2.49, 8.221, 19.904], [4.072, 6.949, 22.099], [7.57, 4.423, 21.902], [2.319, 4.467, 23.862], [7.596, 4.191, 19.789], [9.323, 5.836, 22.386], [7.607, 9.443, 19.726], [0.982, 10.417, 18.205], [7.478, 5.564, 18.245], [2.456, 1.502, 18.629], [4.063, 4.175, 19.807], [9.322, 4.465, 23.859], [2.266, 2.989, 20.074], [9.251, 1.572, 18.522], [5.823, 9.718, 23.858], [0.568, 4.086, 19.839], [9.219, 6.801, 18.547], [4.072, 3.172, 23.486], [0.692, 7.397, 15.019], [0.665, 6.928, 11.744], [4.22, 5.552, 18.348], [5.928, 0.31, 20.232], [6.544, 4.128, 14.467], [2.506, 9.586, 14.687], [0.438, 4.276, 16.567], [7.107, 5.718, 15.235], [5.667, 6.611, 16.146], [4.383, 1.073, 15.443], [5.816, 1.583, 12.918], [8.441, 9.784, 16.258], [4.164, 0.28, 18.388], [7.374, 2.848, 13.007], [0.922, 0.044, 16.149], [4.101, 8.116, 15.425], [2.239, 7.356, 16.155], [4.059, 3.092, 11.747], [7.634, 2.741, 18.286], [2.661, 5.29, 11.73], [4.068, 2.761, 18.358], [9.613, 0.866, 16.579]]}, "structure_after_r2SCAN": {"cell_angstrom": [10.5, 10.5, 29.0], "elements": "O O O O O Si O Si O O O O Si O Si O Si O Si O O O O Si O Si Si Si O Si O O O Si O Si Si O Si Si O O Si O O Si O Si O O O O O O O Si Si O O O O Si O O O O O O Si O O Si O O O O Hf O Hf Hf Hf Hf O O O O O O O Hf O O O O O O Hf O Hf Hf O O O O O O Hf O O O O Hf O Hf O O O Hf O Hf O O O O Hf O O O O O Hf Hf Hf O O Hf Hf O O Hf O Hf Hf Hf Te O O O O O Te Te O Te O Sc O Sc Sc Sc O O O O O O", "tags": "1110100010101001100111111110100100011111110100100011001110100000010000101121112222212122212111212212111121221121212122222211221222121111121121121111111111111111111111", "positions_angstrom": [[9.383, 1.909, 13.837], [2.374, 7.712, 9.75], [5.534, 5.434, 11.784], [7.817, 4.798, 7.855], [0.424, 4.334, 11.997], [1.522, 1.25, 6.104], [5.402, 3.393, 7.598], [4.64, 0.647, 6.235], [3.708, 0.712, 12.666], [2.52, 8.545, 5.284], [4.224, 4.567, 9.637], [1.077, 5.396, 6.585], [4.874, 10.397, 9.198], [9.558, 6.74, 7.816], [8.636, 4.002, 6.698], [9.627, 0.791, 9.123], [5.947, 6.846, 12.49], [3.071, 0.876, 5.99], [10.462, 2.067, 8.457], [6.221, 7.978, 11.39], [2.21, 9.137, 12.001], [7.548, 6.921, 9.395], [5.638, 9.931, 15.185], [1.496, 5.467, 12.39], [8.611, 3.252, 11.353], [1.409, 8.182, 10.966], [2.544, 10.195, 13.147], [1.106, 8.886, 6.001], [4.913, 7.313, 13.602], [4.436, 5.568, 5.603], [0.708, 10.421, 5.541], [0.357, 2.946, 9.768], [4.964, 9.688, 5.601], [10.241, 6.297, 6.396], [1.336, 2.779, 5.498], [4.929, 1.502, 11.89], [4.296, 4.55, 11.24], [8.181, 9.384, 10.252], [9.985, 0.501, 13.374], [9.573, 10.182, 10.323], [9.315, 9.789, 14.205], [9.545, 5.205, 9.922], [2.011, 4.146, 6.131], [0.234, 9.038, 10.273], [1.316, 8.785, 7.628], [4.153, 4.334, 8.082], [1.565, 2.578, 17.801], [5.995, 3.208, 6.074], [0.04, 7.7, 5.618], [4.352, 5.691, 7.224], [1.689, 5.537, 14.002], [9.763, 0.383, 11.768], [7.597, 3.036, 5.968], [9.241, 5.176, 5.729], [3.268, 10.067, 9.301], [9.954, 3.88, 10.769], [6.994, 8.319, 10.011], [9.753, 3.099, 7.44], [5.867, 9.118, 9.154], [5.626, 4.54, 5.209], [3.855, 8.33, 7.523], [4.02, 8.399, 5.893], [4.667, 7.1, 5.157], [5.421, 1.825, 5.469], [1.115, 1.322, 7.649], [5.211, 0.849, 10.45], [2.792, 3.655, 7.484], [5.012, 0.698, 7.819], [2.661, 8.774, 8.545], [3.067, 4.83, 5.089], [1.165, 0.474, 13.653], [8.626, 5.834, 8.784], [5.061, 8.044, 17.618], [3.474, 1.226, 16.222], [3.335, 1.995, 23.619], [10.745, 4.656, 17.887], [5.114, 9.393, 19.488], [10.958, 6.196, 16.101], [8.585, 8.393, 23.192], [3.333, 5.806, 22.096], [1.585, 8.394, 23.194], [1.585, 3.142, 23.194], [8.585, 6.92, 21.804], [10.337, 0.245, 19.878], [1.584, 9.644, 21.609], [3.377, 0.236, 20.001], [1.585, 1.671, 21.804], [6.836, 7.248, 23.618], [1.585, 4.394, 21.611], [6.791, 6.764, 18.15], [10.333, 9.687, 23.565], [7.45, 6.644, 13.18], [3.252, 5.53, 19.879], [1.573, 7.408, 18.321], [10.334, 1.995, 23.618], [2.731, 4.866, 17.328], [5.085, 8.393, 23.195], [8.584, 1.67, 21.804], [6.809, 1.621, 18.292], [6.834, 5.806, 22.096], [8.636, 8.104, 17.595], [6.706, 1.634, 16.205], [6.855, 5.583, 19.944], [10.394, 2.971, 19.854], [3.334, 7.246, 23.62], [10.214, 8.253, 19.651], [6.834, 0.557, 22.093], [10.334, 7.246, 23.619], [6.842, 8.243, 19.559], [11.099, 8.789, 16.141], [5.082, 4.392, 21.613], [1.624, 9.149, 19.552], [8.584, 9.644, 21.608], [3.481, 6.755, 18.132], [5.083, 9.643, 21.61], [6.853, 3.075, 19.748], [3.332, 9.688, 23.568], [3.334, 0.558, 22.094], [1.585, 6.921, 21.805], [10.335, 0.558, 22.093], [6.834, 1.997, 23.618], [6.834, 4.438, 23.57], [8.511, 0.188, 17.934], [10.284, 5.614, 19.963], [8.584, 3.142, 23.194], [5.085, 1.67, 21.805], [3.472, 8.208, 19.65], [5.084, 6.919, 21.808], [8.582, 4.393, 21.611], [3.332, 4.437, 23.571], [8.616, 4.177, 19.482], [10.335, 5.807, 22.095], [8.548, 9.393, 19.492], [1.89, 10.41, 18.005], [8.406, 5.552, 17.923], [3.431, 1.483, 18.362], [5.07, 4.148, 19.516], [10.334, 4.436, 23.567], [3.246, 2.978, 19.768], [10.229, 1.541, 18.312], [6.835, 9.688, 23.567], [1.566, 4.097, 19.536], [10.163, 6.767, 18.189], [5.085, 3.142, 23.195], [1.443, 7.412, 14.95], [0.932, 6.897, 11.826], [5.176, 5.528, 18.052], [6.883, 0.294, 19.959], [7.225, 4.192, 14.399], [2.965, 9.48, 14.553], [1.278, 4.23, 16.373], [7.893, 5.851, 14.83], [6.582, 6.711, 15.89], [5.196, 1.236, 15.199], [6.267, 1.497, 12.79], [9.244, 9.733, 16.168], [5.134, 0.26, 18.08], [7.836, 2.738, 13.046], [1.731, 0.051, 15.984], [4.84, 8.142, 15.364], [3.038, 7.248, 15.994], [4.426, 3.033, 11.744], [8.623, 2.707, 18.022], [2.923, 5.188, 11.737], [5.051, 2.739, 18.051], [10.457, 0.848, 16.363]]}, "run_times": ["melt and quench of 2 cells with the learned potential PET-MAD, 64 runs (166 atoms): 2,055 to 4,814 s each on 4 vCPUs (AMD EPYC, Intel Xeon).", "r²SCAN relaxation, 128 runs (166 atoms): 116 to 928 s each on 16 vCPUs (AMD EPYC, Intel Xeon).", "HSE06 single point, 4 runs (166 atoms): 445 to 542 s each on 16 vCPUs (AMD EPYC)."]}